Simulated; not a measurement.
{"formula": "Tl4Au6S5", "space_group": "P31m", "property": "Mössbauer parameters", "of": {"nucleus": "197Au"}, "method": {"name": "r²SCAN+rVV10", "program": "dft", "known_error": "Those of linear gold(I) were 11 to 38% too small, and those of square-planar gold(III) up to 1.9 mm/s off, most of all where the measured one is near zero."}, "notes": ["Spin–orbit coupling is left out, which can move the gradients at and beside Tl and Au. In our tests it moved some heavy elements' by next to nothing, and Bi's in Bi₂Se₃ by over half.", "The line was fitted to shifts from −1.47 to +2.45 mm/s, so one outside that range may be further off.", "The remaining notes are on the crystal's structure and ground state.", "Without spin–orbit coupling, a narrow gap in r²SCAN+rVV10 of a compound of Sb, Te, Hg or Tl can be too wide as well as too narrow.", "With spin–orbit coupling a gap in r²SCAN+rVV10 is usually too narrow, so it needn't be nearer the real one than the gap without."], "caution": "The crystal's structure or ground state is in some doubt; see the notes after the results.", "values": {"sites": {"Au": {"isomer_shift_mm_per_s": null, "quadrupole_splitting_mm_per_s": -5.43, "Vzz_1e21_V_per_m2": -51.0, "asymmetry": 0.16, "Vzz_axis": "towards a neighbouring S"}}}, "structure": {"cell": {"a": 9.91, "c": 4.507}, "sites": [["Tl", "1a", 0, 0, 0], ["Tl", "3c", 0.4109, 0, 0.4131], ["Au", "6d", 0.1757, 0.7324, 0.8432], ["S", "2b", "1/3", "2/3", 0.1171], ["S", "3c", 0.7671, 0, 0.5617]], "relaxed_in": "r²SCAN+rVV10", "starting_structure": "a calculated one, made by putting other elements into a structure from the Materials Project or the Crystallography Open Database and relaxing it with the learned potential PET-OMat"}, "ground_state": {"method": "r²SCAN+rVV10", "program": "dft", "energy_above_hull_meV_per_atom": 67, "magnetic_order": "none"}, "notes_on_the_results": {"notes": ["The parameters are for atoms at rest. Velocities are for the γ ray of 77.3 keV. The splitting has the sign of eQVzz, for the ground level's tabulated quadrupole moment Q of +547 mb (Stone, IAEA, INDC(NDS)-0833, 2021).", "At Au the isomer shift comes out as +2.77 mm/s.", "By Löwdin's projections in the DFT code, Au's d orbitals hold 9.63 electrons, and dxy + dx²−y² − (dxz + dyz)/2 − dz² is +0.24, with z along the axis of Vzz. These counts move charge from anions to cations, so they compare only between sites with like neighbours, and to about 0.03 electron. A positive imbalance makes Vzz more positive, but uneven p orbitals, which aren't counted, often outweigh it.", "The isomer shift is against a source in Pt, from the density at the nucleus by a straight line that is fitted to the measured shifts of 12 sites. It misses those by nearly a fifth of their range, so the shift isn't given as a value.", "The remaining notes are on the crystal's structure and ground state.", "The crystal's strongest bonds, judged by their lengths, formed layers before its relaxation, and now form a three-dimensional network."]}, "run_times": {"this_property": ["r²SCAN+rVV10 single point with electric field gradients (15 atoms, 128 k-points): 57 s on 4 vCPUs (Intel Xeon).", "r²SCAN+rVV10 single point (15 atoms, 128 k-points): 89 s on 4 vCPUs (Intel Xeon).", "Together these used 9.7 vCPU-minutes."]}}